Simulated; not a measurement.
{"formula": "La4Fe2Sn5", "space_group": "P-1", "property": "Mössbauer parameters", "of": {"nucleus": "119Sn"}, "method": {"name": "r²SCAN", "program": "dft", "known_error": "In our tests its isomer shifts missed 27 measured ones by 0.12 mm/s on average, and its splittings were typically a quarter off, and too large for tin(II)."}, "notes": ["The parameters are for atoms at rest. Velocities are for the γ ray of 23.87 keV. The splitting has the sign of eQVzz, for the excited level's tabulated quadrupole moment Q of −132 mb (Stone, IAEA, INDC(NDS)-0833, 2021). A site's number counts its element's sites in the structure's order.", "The hyperfine field rests on the calculated magnetic order, leaves out its orbital and dipolar parts, and isn't given as a value. At Sb in Pd₂MnSb it was 15% too large (Phys. Rev. C 13, OSTI 7362589).", "The isomer shift is against CaSnO₃ or SnO₂, from the density at the nucleus by a straight line that is fitted to the measured shifts of 27 sites. How well it ranks similar crystals hasn't been tested.", "Spin–orbit coupling is left out, which can move the gradients at and beside Sn. In our tests it moved some heavy elements' by next to nothing, and Bi's in Bi₂Se₃ by over half.", "The gradients are those of the magnetic state, whose order, uneven filling of the orbitals or slight distortion can give a site a gradient or an asymmetry that the structure's symmetry forbids.", "The remaining notes are on the crystal's structure and ground state.", "r²SCAN puts the magnetic metals Cr, Fe and Co too low in energy beside many of their compounds, so one that has been made can seem unstable, most of all where that element is among its competing phases.", "r²SCAN can give a metal moments that are too large, or that the real one lacks, and can choose the wrong order."], "structure": {"cell": {"a": 4.718, "b": 7.775, "c": 8.907, "alpha": 84.32, "beta": 75.08, "gamma": 72.42}, "sites": [["La", "2i", 0.0545, 0.5968, 0.2784], ["La", "2i", 0.3354, 0.0467, 0.282], ["Fe", "2i", 0.197, 0.692, 0.8621], ["Sn", "1a", 0, 0, 0], ["Sn", "2i", 0.3637, 0.3282, 0.9759], ["Sn", "2i", 0.3697, 0.6978, 0.5551]], "relaxed_in": "r²SCAN", "starting_structure": "a guess, made by putting other elements into a known structure and scaling its cell"}, "values": {"sites": {"Sn1": {"isomer_shift_mm_per_s": 1.98, "quadrupole_splitting_mm_per_s": 1.91, "Vzz_1e21_V_per_m2": -22.6, "asymmetry": 0.31, "Vzz_axis": "at 31° to its shortest bond (to Fe)", "contact_hyperfine_field_T": null}, "Sn2": {"isomer_shift_mm_per_s": 1.95, "quadrupole_splitting_mm_per_s": 1.69, "Vzz_1e21_V_per_m2": -18.6, "asymmetry": 0.78, "Vzz_axis": "at 53° to its shortest bond (to Fe)", "contact_hyperfine_field_T": null}, "Sn3": {"isomer_shift_mm_per_s": 1.89, "quadrupole_splitting_mm_per_s": -1.33, "Vzz_1e21_V_per_m2": 16.0, "asymmetry": 0.17, "Vzz_axis": "at 73° to its shortest bond (to Fe)", "contact_hyperfine_field_T": null}}, "mean_isomer_shift_mm_per_s": 1.93}, "ground_state": {"method": "r²SCAN", "program": "dft", "energy_above_hull_meV_per_atom": 109, "magnetic_order": "antiferromagnetic"}, "notes_on_the_results": {"notes": ["At Sn1 the calculation gives a contact hyperfine field of size 11.9 T.", "At Sn2 the calculation gives a contact hyperfine field of size 6.4 T.", "At Sn3 the calculation gives a contact hyperfine field of size 7.6 T.", "By Löwdin's projections, Sn1's valence shell holds 1.45 s and 2.93 p electrons, of which the p orbital along the axis of Vzz holds 1.14 electrons, and the two across it 0.90 each on average; Sn2's valence shell holds 1.42 s and 2.98 p electrons, of which the p orbital along the axis of Vzz holds 1.13 electrons, and the two across it 0.92 each on average; Sn3's valence shell holds 1.41 s and 3.12 p electrons, of which the p orbital along the axis of Vzz holds 0.90 electrons, and the two across it 1.11 each on average. These counts move charge from anions to cations, so they compare only between sites with like neighbours, and to about 0.03 electron. In our tests such counts followed large changes of a gradient, but not always those of about 10%. In a few test crystals an s electron was worth about +3.6 mm/s of shift, and a p electron −0.4.", "The remaining notes are on the crystal's structure and ground state.", "The crystal's relaxation began in space group C2/m with 11 atoms in the primitive cell, and didn't keep that symmetry."]}, "run_times": {"this_property": ["r²SCAN single point with electric field gradients, 2 runs (22 atoms, spin-polarised): 2.8 min (175 k-points) and 6.2 min (336 k-points) on 16 vCPUs (AMD EPYC).", "r²SCAN single point (22 atoms, 200 k-points, spin-polarised): 4.1 min on 16 vCPUs (AMD EPYC).", "Together these used 3.5 vCPU-hours."]}}